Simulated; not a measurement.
{"formula": "InGeS3", "space_group": "C2/m", "property": "effective masses", "method": {"name": "r²SCAN+rVV10 without spin–orbit coupling or phonons, as the bare bands' conductivity masses, averaged over each edge's carriers at 300 K", "program": "The DFT code and BoltzTraP2 26.3.1", "known_error": "In our tests against HSE06 with spin–orbit coupling, r²SCAN's mean masses were 8% off for the electrons of 12 semiconductors and 13% off for the holes of nine, which were mostly too light."}, "notes": ["The layers lie in the ab plane.", "A carrier's mass is the harmonic mean over directions.", "The distance to the next band is the least at one k-point, among the states within 0.1 eV of the edge.", "Coordinates of k are in the reciprocal axes of the conventional cell."], "caution": "The crystal's structure or ground state is in some doubt; see the notes after the results.", "structure": {"cell": {"a": 12.357, "b": 3.628, "c": 10.1, "beta": 90.83}, "sites": [["In", "4i", 0.0955, 0, 0.4294], ["Ge", "4i", 0.3999, 0, 0.201], ["S", "4i", 0.1456, 0, 0.9227], ["S", "4i", 0.3097, 0, 0.3903], ["S", "4i", 0.4227, 0, 0.7581]], "relaxed_in": "r²SCAN+rVV10", "starting_structure": "a calculated one from the Alexandria database"}, "values": {"electron_mass_mₑ": 0.34, "electron_masses_by_direction_mₑ": {"along b": 0.17, "at 11° from [101]": 0.63, "along [10−1]": 0.89}, "electron_mass_within_layers_mₑ": 0.27, "electron_density_of_states_mass_mₑ": 0.67, "effective_density_of_conduction_states_at_300_K_per_cm3": 1.4e+19, "conduction_bottom_at": "near k = (0.53, 0, −0.19)", "distance_to_the_next_conduction_band_eV": 0.36, "hole_mass_mₑ": 1.2, "hole_masses_by_direction_mₑ": {"along b": 0.7, "at 11° from the normal to the bc plane": 1.4, "at 11° from c": 3.8}, "hole_mass_within_layers_mₑ": 0.94, "hole_density_of_states_mass_mₑ": 2.5, "effective_density_of_valence_states_at_300_K_per_cm3": 1e+20, "valence_top_at": "near k = (0, 0.16, 0)", "distance_to_the_next_valence_band_eV": 0.69}, "ground_state": {"method": "r²SCAN+rVV10", "program": "dft", "energy_above_hull_meV_per_atom": 87, "magnetic_order": "none"}, "notes_on_the_results": {"notes": ["The remaining notes are on the crystal's structure and ground state.", "The crystal lies 87 meV per atom above another structure of this formula, one from our own calculations in space group R-3.", "At its size, the gap in r²SCAN+rVV10 is typically 20 to 40% too narrow, by our tests, and can be under half the real one."]}, "run_times": {"this_property": ["r²SCAN+rVV10 single point with band energies, 5 runs (10 atoms, 60 k-points): from 8 s (bands at 85 k-points) to 14 s (bands at 320 k-points) on 16 vCPUs (AMD EPYC), summing to 59 s.", "BoltzTraP2, band interpolation and Boltzmann transport (10 atoms, 3 bands, 583 irreducible k-points): 5 s on 4 vCPUs (Intel Xeon).", "Together these used 16 vCPU-minutes."]}}